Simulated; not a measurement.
{"formula": "Pd7As2Te", "space_group": "I4/mmm", "property": "relaxed structure and formation energy", "method": {"name": "r²SCAN", "program": "dft", "known_error": "On compounds other than oxides and halides in our tests, it missed measured formation enthalpies by 0.06 eV per atom and volumes by 1.6% on average. Its competing phases and elements may have used any of our builds. Put on one zero, their energies agreed within 0.13 meV per atom in nine of ten, but about one magnetic run in fifty ended in another state."}, "notes": ["A learned potential took the relaxation's first steps, and DFT finished it. No distortion of lower symmetry was looked for, except any that an order of spins or orbitals brings, so the crystal may be unstable against one.", "The values with spin–orbit coupling rest on a further run, with no atom moved. All the others leave it out.", "The hull is built from a list of measured and predicted phases of these elements, in the same method. Most of those were relaxed by a learned potential and then loosely by DFT, which in a few left the potential's cell as it was.", "In our tests the cohesive energies of 22 transition metals missed by 0.4 eV per atom on average, and a compound carries its elements' errors in proportion.", "The states at the Fermi level are averaged over about 0.1 eV.", "A label such as Pd1 counts that element's sites, in the structure's order.", "Our list of phases has no other structure of this formula, so none was compared."], "structure": {"cell": {"a": 4.12, "c": 19.812}, "sites": [["Pd", "2a", 0, 0, 0], ["Pd", "4d", 0, 0.5, 0.25], ["Pd", "8g", 0, 0.5, 0.104], ["As", "4e", 0, 0, 0.1731], ["Te", "2b", 0, 0, 0.5]], "relaxed_in": "r²SCAN", "before_relaxation": {"source": "a calculated one from the Alexandria database", "space_group": "I4/mmm", "cell": {"a": 4.155, "c": 19.962}, "sites": [["Pd", "2a", 0, 0, 0], ["Pd", "4d", 0, 0.5, 0.25], ["Pd", "8g", 0, 0.5, 0.1038], ["As", "4e", 0, 0, 0.1733], ["Te", "2b", 0, 0, 0.5]]}}, "values": {"formation_energy_eV_per_atom": -0.323, "energy_above_hull_meV_per_atom": 55, "cohesive_energy_eV_per_atom": 3.99, "band_gap_eV": 0.0, "states_at_fermi_level_per_eV_per_atom": 0.47, "unenhanced_sommerfeld_coefficient_mJ_per_K2_per_mol_of_atoms": 1.12, "density_g_per_cm3": 10.1, "volume_Å3_per_atom": 16.82, "magnetic_order": "none", "formation_energy_with_spin_orbit_eV_per_atom": -0.315, "band_gap_with_spin_orbit_eV": 0.0, "states_at_fermi_level_with_spin_orbit_per_eV_per_atom": 0.49, "dimensions_of_bonding": 3, "is_polar": false, "nearest_neighbours_Å": {"Pd–As": 2.47, "Pd–Pd": 2.89, "Pd–Te": 2.91}, "neighbours": {"Pd1": "8 Pd at 2.91 Å and 4 Te at 2.91 Å", "Pd2": "4 As at 2.56 Å and 6 Pd (2 at 2.89 and 4 at 2.91 Å) [PdAs₄ tetrahedron]", "Pd3": "2 As at 2.47 Å (113° apart), 7 Pd (1 at 2.89 and 6 at 2.91 Å) and 2 Te at 2.91 Å [PdAs₂Te₂ tetrahedron, angles 90 to 113°]", "As": "8 Pd (4 at 2.47 and 4 at 2.56 Å) [AsPd₈ cube]", "Te": "12 Pd at 2.91 Å [TePd₁₂ cuboctahedron]"}, "lowest_mixture_of_other_formulas": [{"formula": "Pd3As", "space_group": "I-4", "share_of_atoms": 0.4, "formation_energy_eV_per_atom": -0.368, "structure_is_from": "the Materials Project"}, {"formula": "Pd5As2", "space_group": "P6_3", "share_of_atoms": 0.35, "formation_energy_eV_per_atom": -0.376, "structure_is_by_analogy": true}, {"formula": "Pd3Te2", "space_group": "R32", "share_of_atoms": 0.25, "formation_energy_eV_per_atom": -0.398, "structure_is_from": "OQMD"}], "energy_above_that_mixture_meV_per_atom": 55}, "notes_on_the_results": {"notes": ["Through its 4 Te, Pd1 shares edges with 12 Pd, and corners with 20 Pd (Pd–Te–Pd 120 to 180°). Through its 4 As, Pd2 shares edges with 6 Pd, and corners with 16 Pd (Pd–As–Pd 107 to 177°). Through its 2 As and 2 Te, Pd3 shares edges with 8 Pd, and corners with 20 Pd (Pd–As/Te–Pd 90 to 180°).", "The formation energy is relative to fcc Pd (ferromagnetic in r²SCAN, unlike the real metal; the moments lower that metal by about 10 meV per Pd atom), black As (not its usual form) and trigonal Te.", "No lower state came from starting with parallel spins."]}, "run_times": {"relaxation_and_ground_state": ["The learned potential PET-MAD, first guess at the structure, which DFT may not use (10 atoms): 12 s on 4 vCPUs (AMD EPYC).", "r²SCAN single point, 5 runs (10 atoms): from 9 s (243 k-points, light settings) to 18 s (576 k-points) on 4 vCPUs (AMD EPYC), summing to 70 s.", "r²SCAN relaxation, 2 runs (10 atoms): 10 s (243 k-points, 6 steps) and 14 s (576 k-points, 5 steps) on 16 vCPUs (AMD EPYC).", "r²SCAN single point with band energies (10 atoms, 256 k-points, bands at 157 k-points): 11 s on 16 vCPUs (AMD EPYC).", "r²SCAN single point with density of states (10 atoms, 147 k-points, 1,176-point k-mesh for the density of states): 25 s on 4 vCPUs (AMD EPYC).", "r²SCAN+SOC single point with density of states (10 atoms, 147 k-points, 1,176-point k-mesh for the density of states): 26 s on 16 vCPUs (AMD EPYC).", "Together these used 23 vCPU-minutes."]}}